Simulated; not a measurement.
{"film": "amorphous InGaZnO₄", "defect": "one added H", "method": "Plane-wave PAW DFT in VASP 6.6.1, with the potentials In_d, Ga_d_GW, Zn, O and H, at 450 eV, in a periodic amorphous cell of about 72 metal atoms, made self-consistent at the one k-point (¼, ¼, ¼). Each run begins with a rough one in PBEsol, which in a charged cell gives a BRMIX warning, as it starts from neutral atoms. Every run is a single point at a structure that r²SCAN relaxed in our DFT code, in a cell that a learned potential had quenched. A defect's structure is a minimum from a search about one site. It needn't be the lowest there, nor its charge the stable one. The cell has one defect for about 100 O, and a uniform background cancels any charge. Its O are matched to the perfect film's by the least movement, which also names any vacant site, and a distance from the defect is from the nearest of that site and its H. The O K edge is the absorption of X-rays by one O's 1s electron, in the dipole approximation, as the mean of three polarisations. The cell is made self-consistent, without spin, with a whole 1s electron or half of one taken from that O and from the cell, in the meta-GGA r²SCAN or LAK. With that density held, the empty levels are found at four special k-points. A line's energy is its level, plus the cost in total energy of the whole hole in the same functional, plus one constant for each method, which puts crystalline ZnO's highest peak at 537.6 eV, the median of seven published spectra, which span 1.1 eV. Lines are Gaussians, 1 eV wide at half height, and there are no vibrations or excitations of a second electron. Everything is for 528 to 548 eV. The edge is where the cross-section first reaches 0.25 Mb, the mean energy is weighted by it, and a peak is a maximum that stands out by 3% of the highest. An initial-state shift is the depth of r²SCAN's 1s level with no hole, less the mean in the perfect cell. For that, the levels of the half of the atoms that lie furthest from the defect are aligned with the perfect cell's. The O is the hydroxyl's, or at a vacancy the one within 4 Å whose level the vacancy changes most, up or down. It's compared with the O at the same site of the perfect film. A film's spectrum would be the mean over all its O. The initial-state shifts aren't corrected for the charged defect's periodic images or background. In, Ga and Zn count as bonded to O within 2.65, 2.35 and 2.5 Å, and to H within 2.45, 2.2 and 2.25, and H to O within 1.3.", "film's_making": "The film is modelled by 8 cubic, periodic and stoichiometric cells of 168 atoms, with no surface and no hydrogen of their own. A learned potential cooled each from a melt, at 10 K/ps from 1,900 to 700 K, at no pressure. r²SCAN relaxed the cells to zero pressure, though a cube keeps a shear stress of about 1 GPa, and aged them: it put a vacancy (neutral, and +2) or a proton at each O, or a hydride beside each metal atom, relaxed, undid that and relaxed again, and kept any form that was over 0.04 eV lower with no O–O or metal–metal bond. A wider search can still find lower ones. A sputtered or ALD film isn't made so, and its structure may differ.", "known_errors": "At three sites in r²SCAN with a whole hole, a 3×3×3 mesh in place of the four k-points changed the cross-section by 1% on average, and moved the edge and peaks by at most 0.1 eV, though a faint peak can come or go. No larger cell was tried, and no second code has repeated a spectrum.", "lab_check": "Six measured peaks of crystalline β-Ga₂O₃, In₂O₃ and Mg(OH)₂ were compared with our nearest ones. On the scale that we had fixed beforehand, from the highest peaks of ZnO and MgO, r²SCAN's with a whole hole were 1.0 eV off on average, or 30% of the peaks' spacing, which misses our bar of 15%. That matched different peaks of MgO, so after seeing the spectra we set the scale here on ZnO alone. On it the miss is 0.5 eV (15%) with a whole hole in either functional, which is no fresh test. Half a hole does as well on the oxides, but gives no separate first peak in the hydroxide. The heights weren't checked, and we found no measured spectrum of a film like these or of a defect.", "series": "O K edges: added H atoms in amorphous InGaZnO₄", "cell": {"name": "cell 8, site 155", "atoms_with_no_defect": "In24 Ga24 Zn24 O96", "side_Å": 12.92, "film's_density_g/cm³": 5.84}, "charge": "+1", "hydrogen_is": "a hydroxyl", "atoms_within_4_Å_of_the_defect_or_described_below,_by_their_numbers_in_this_cell,_xyz_in_Å": "H 168: 0.00 0.00 0.00; O 154: 0.25 -0.66 -0.71; O 112: -0.98 1.08 0.81; In 23: -0.85 0.26 -2.23; O 90: 0.10 -1.27 2.24; In 15: -0.11 -2.62 0.39; Zn 52: 2.20 -1.21 -1.22; Ga 41: 0.10 2.51 1.24; In 10: -1.83 -0.30 2.20; O 113: 1.76 1.87 1.71; O 91: -2.19 -2.03 0.78; In 3: 1.62 0.08 2.77; O 103: 2.03 -2.55 0.12; O 106: 0.82 1.36 -2.86; O 155: -2.35 1.56 -1.73; Zn 65: -2.83 1.95 0.31; O 89: -0.08 3.61 -0.23; Zn 68: 0.97 3.07 -1.77; O 161: -3.02 -1.18 -2.08; O 153: -1.14 -3.49 -1.33", "O": "atom 154", "is": "a hydroxyl's O", "neighbours_(and_how_many_O_each_metal_has)": "In at 2.09 Å (5 O), Zn at 2.09 Å (4 O), In at 2.27 Å (6 O); H at 1.001 Å", "from_the_defect_Å": 1.0, "in_the_perfect_film": "Zn at 1.92 Å (4 O), In at 2.00 Å (4 O), In at 2.07 Å (6 O)", "moved_from_there_Å": 0.33, "initial-state_shift_in_r²SCAN_eV": 0.99, "of_which_the_change_from_the_perfect_film_eV": 1.6, "absorption_in_the_perfect_film": {"cross-section_in_Mb_at_every_0.5_eV_from_528_eV": {"r²SCAN, whole hole": "0.00 0.00 0.00 0.00 0.01 0.05 0.14 0.29 0.48 0.68 0.79 0.83 0.79 0.74 0.67 0.63 0.62 0.60 0.63 0.68 0.66 0.60 0.54 0.58 0.66 0.66 0.58 0.49 0.40 0.38 0.38 0.38 0.39 0.43 0.46 0.42 0.37 0.37 0.36 0.32 0.30", "r²SCAN, half a hole": "0.00 0.00 0.00 0.01 0.04 0.09 0.17 0.29 0.49 0.66 0.77 0.84 0.86 0.84 0.80 0.71 0.62 0.66 0.78 0.84 0.78 0.68 0.65 0.73 0.81 0.80 0.72 0.59 0.51 0.48 0.46 0.46 0.49 0.54 0.52 0.47 0.45 0.44 0.38 0.34 0.36", "LAK, whole hole": "0.00 0.00 0.00 0.00 0.02 0.06 0.16 0.31 0.52 0.70 0.81 0.84 0.76 0.69 0.62 0.60 0.60 0.58 0.62 0.64 0.61 0.58 0.54 0.58 0.64 0.63 0.55 0.47 0.39 0.37 0.37 0.36 0.38 0.43 0.45 0.40 0.37 0.36 0.35 0.31 0.30"}, "peaks_in_eV_(and_Mb)": {"r²SCAN, whole hole": "533.5 (0.83), 537.5 (0.68), 540.2 (0.67), 544.9 (0.46)", "r²SCAN, half a hole": "534.0 (0.86), 537.5 (0.84), 540.2 (0.82), 544.6 (0.54)", "LAK, whole hole": "533.4 (0.84), 537.4 (0.64), 540.2 (0.64), 544.9 (0.45)"}, "edge_eV": {"r²SCAN, whole hole": 531.39, "r²SCAN, half a hole": 531.38, "LAK, whole hole": 531.31}, "mean_energy_eV": {"r²SCAN, whole hole": 538.59, "r²SCAN, half a hole": 538.77, "LAK, whole hole": 538.52}}, "absorption_with_the_defect": {"cross-section_in_Mb_at_every_0.5_eV_from_528_eV": {"r²SCAN, whole hole": "0.00 0.00 0.00 0.00 0.00 0.00 0.00 0.00 0.01 0.05 0.13 0.28 0.43 0.60 0.74 0.82 0.83 0.91 1.04 1.07 1.06 1.09 1.10 1.12 1.06 0.84 0.62 0.55 0.58 0.60 0.52 0.42 0.34 0.31 0.30 0.31 0.37 0.40 0.37 0.34 0.34", "r²SCAN, half a hole": "0.00 0.00 0.00 0.00 0.00 0.00 0.00 0.01 0.03 0.07 0.15 0.26 0.42 0.55 0.64 0.73 0.81 0.88 0.90 0.83 0.78 0.80 0.87 1.04 1.24 1.32 1.14 0.95 0.92 0.94 0.82 0.59 0.46 0.41 0.38 0.43 0.51 0.52 0.45 0.42 0.40", "LAK, whole hole": "0.00 0.00 0.00 0.00 0.00 0.00 0.00 0.00 0.01 0.04 0.12 0.26 0.43 0.61 0.77 0.83 0.81 0.89 1.05 1.07 1.03 1.05 1.06 1.06 1.02 0.83 0.62 0.53 0.54 0.58 0.54 0.45 0.36 0.31 0.29 0.30 0.35 0.38 0.36 0.33 0.34"}, "peaks_in_eV_(and_Mb)": {"r²SCAN, whole hole": "539.6 (1.12), 542.3 (0.60), 546.4 (0.40)", "r²SCAN, half a hole": "536.8 (0.90), 540.4 (1.32), 546.2 (0.53)", "LAK, whole hole": "537.3 (1.07), 538.7 (1.06), 542.5 (0.58), 546.5 (0.38)"}, "edge_eV": {"r²SCAN, whole hole": 533.41, "r²SCAN, half a hole": 533.48, "LAK, whole hole": 533.46}, "mean_energy_eV": {"r²SCAN, whole hole": 539.52, "r²SCAN, half a hole": 540.17, "LAK, whole hole": 539.5}}, "change_from_the_perfect_film_eV": {"edge": {"r²SCAN, whole hole": 2.03, "r²SCAN, half a hole": 2.1, "LAK, whole hole": 2.15}, "mean energy": {"r²SCAN, whole hole": 0.93, "r²SCAN, half a hole": 1.4, "LAK, whole hole": 0.99}}, "run_times": ["r²SCAN ground state, with core levels and field gradients, in VASP, 2 runs (168 to 169 atoms): 467 to 492 s each on 16 vCPUs (AMD EPYC, Intel Xeon).", "r²SCAN single point with a core hole, and its absorption at that density, in VASP, 2 runs (168 to 169 atoms): 1,772 to 4,132 s each on 16 vCPUs (AMD EPYC, Intel Xeon).", "r²SCAN single point with half a core hole, and its absorption at that density, in VASP, 2 runs (168 to 169 atoms): 2,363 to 2,839 s each on 16 vCPUs (AMD EPYC).", "LAK single point with a core hole, and its absorption at that density, in VASP, 2 runs (168 to 169 atoms): 2,604 to 2,855 s each on 16 vCPUs (AMD EPYC).", "LAK ground state, with core levels and field gradients, in VASP, 2 runs (168 to 169 atoms): 894 to 1,145 s each on 16 vCPUs (AMD EPYC)."]}